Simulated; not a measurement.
{"formula": "C", "space_group": "Fd-3m", "property": "orbital make-up of the electronic states", "method": {"name": "r²SCAN, with Löwdin's projections of the states", "program": "our DFT code", "known_error": "In our tests on 61 crystals, our DFT code and VASP agreed within 0.05 eV on a centre and 1 point on a share nine times in ten, but another choice of orbitals often changes a share by 10 to 60% of itself, and typically moves a centre by 0.1 eV, or by 0.3 for an early metal's d and 0.7 for a metal's p."}, "notes": ["Our DFT code projects the states on free atoms' orbitals, made orthogonal by Löwdin's method, and our own script averages over energy, so counts and shares are approximate.", "A shell's centre is the mean energy of the middle 80% of its filled states, over all its element's atoms, and its marks are the means around their 10% and 90% points. Its count includes its share of the bonds, so a formally empty shell has one too.", "Energies are from the valence-band top, and states are counted down to −17 eV. A shell may have gaps between its marks, so its centre is a mean and needn't be a level. Weight in a distant band can pull a mark far out, and the centre too.", "The shares of the highest filled and the lowest empty state are means over any states that are degenerate with them. Those within 0.3 eV can differ, since a flatter band nearby can outweigh that state.", "The remaining notes are on the crystal's structure and ground state.", "A real form can lie above another if it is made at high pressure or temperature. DFT can also misrank two forms, as r²SCAN puts rutile above anatase, and hcp Co above bcc.", "The gap in r²SCAN is typically 20 to 30% too narrow, by our tests."], "caution": "Some of these results are doubtful; see the notes after them.", "structure": {"origin_choice": 2, "cell": {"a": 3.56}, "sites": [["C", "8a", 0.125, 0.125, 0.125]], "relaxed_in": "r²SCAN", "starting_structure": "a measured one from the Crystallography Open Database"}, "values": {"filled_shells": {"C 2p": {"electrons_per_atom": 2.8, "centre_eV": -6.91, "lower_mark_eV": -13.2, "upper_mark_eV": -2.7}}, "shares_within_0.3_eV_of_the_valence_band_top_percent": {"C 2p": 99, "the rest": 1}, "shares_within_0.3_eV_of_the_conduction_band_bottom_percent": {"C 2p": 52, "the rest": 48}, "shares_of_the_highest_filled_state_percent": {"C 2p": 99, "the rest": 1}, "shares_of_the_lowest_empty_state_percent": {"C 2p": 51, "the rest": 49}}, "ground_state": {"method": "r²SCAN", "program": "our DFT code", "energy_above_hull_meV_per_atom": 113, "magnetic_order": "none"}, "notes_on_the_results": {"notes": ["The rest of the states lies in shells that aren't named, such as most elements' outer s, or in no orbital, as between the atoms. At the conduction-band bottom it is so large that the named shells are a poor description.", "The remaining notes are on the crystal's structure and ground state.", "Another structure of this formula, a measured one (COD 1200018) in space group R-3m, whose strongest bonds, judged by their lengths, form layers, lies 113 meV per atom below the crystal."]}, "run_times": {"this_property": ["Our DFT code, r²SCAN single point with density of states (2 atoms, 12×12×12 k-mesh, 27×27×27 k-mesh for the density of states): 2 s on 4 vCPUs (AMD EPYC)."]}}